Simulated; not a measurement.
{"material": "amorphous Al₀.₆Ti₀.₄O₁.₇ on monolayer MoTe₂", "family": "amorphous insulators on monolayer channels", "design": {"channel": "MoTe2", "host": "Al", "guest": "Ti", "share": 0.4, "nitrogen": 0}, "what": "one cell of amorphous Al₀.₆Ti₀.₄O₁.₇", "formula": "Al26Ti17O73", "method": "Quenched from the melt with the learned potential PET-MAD, which also gave the vibrations, and relaxed with its cell in r²SCAN (our DFT code). The gap with vibrations is from one snapshot, so its difference from the gap at rest is noisy. A gap is at Γ. It passes over one filled level for every 20 anions, and up to as many empty ones that are spread over fewer than ten atoms. The optical permittivity is from r²SCAN in VASP.", "check_against_measurements": {"summary": "This method failed its check, against 20 barriers for holes by photoemission on MoS₂ and WS₂ of one or more layers. A change of insulator was 1.31 eV off (root mean square), where 0.5 was allowed and predicting no change gives 1.28. The values were 1.0 eV off, and the worst, one each of TiO₂ and ZnO, 2.5 eV. Three changes of channel on silica were 0.95 eV off, against 0.57. Six conduction edges by internal photoemission were from 0.4 eV too low to 1.4 eV too high. These figures are from before hydrogen was tethered to the anions in the melt. The channel's gap, which the barrier for electrons subtracts, is unchecked, as are the density, the permittivity and the bonds.", "properties": {}}, "caveats": ["By our own rule, a cell is partly crystallised if its cations' strongest Bragg peak is over half a perfect crystal's. Glassy ones have 0.15 to 0.4 of it, and some lie between.", "The hybrid's gaps of these glasses can miss those of real films by about 2 eV either way. Silica's is 9.9 eV against a measured 8.9 (Afanas'ev and Stesmans, 2000)."], "quench_ps": 13.8, "partly_crystallised": false, "density_g_cm3": 3.032, "optical_permittivity_zz": 3.366, "gap_ev": {"r2scan": 3.49, "hse06": 4.815, "dielectric_dependent_pbe0": 6.063, "dielectric_dependent_pbe0_with_vibrations": 5.922}, "cations": {"Al": {"anions_around": 4.5, "median_bond_angstrom": 1.801}, "Ti": {"anions_around": 5.294, "median_bond_angstrom": 1.928}}, "largest_force_left_ev_angstrom": 0.041, "structure_from_learned_potential": {"lattice_angstrom": [[11.405, 0.0, 0.0], [0.0, 11.405, 0.0], [0.0, 0.0, 11.405]], "sites_fractional": [["O", 0.045, 0.0873, 0.8575], ["Ti", 0.3034, 0.1397, 0.422], ["O", 0.0526, 0.9321, 0.6494], ["Al", 0.4016, 0.2374, 0.8626], ["Al", 0.7266, 0.0607, 0.8411], ["O", 0.8262, 0.2919, 0.6685], ["O", 0.2977, 0.491, 0.3942], ["Al", 0.4775, 0.4938, 0.7341], ["Al", 0.8967, 0.1033, 0.4178], ["O", 0.2228, 0.4206, 0.7067], ["O", 0.0404, 0.5844, 0.7744], ["O", 0.7968, 0.6964, 0.7839], ["O", 0.865, 0.1572, 0.2795], ["O", 0.3696, 0.6032, 0.7785], ["Ti", 0.4813, 0.7739, 0.252], ["O", 0.8094, 0.1936, 0.8962], ["O", 0.1186, 0.8273, 0.4556], ["Al", 0.4137, 0.5209, 0.1561], ["O", 0.0919, 0.3588, 0.3396], ["O", 0.3978, 0.2597, 0.393], ["O", 0.0409, 0.5364, 0.1765], ["Ti", 0.1538, 0.4988, 0.305], ["O", 0.2184, 0.6678, 0.6394], ["Al", 0.9882, 0.4745, 0.8912], ["O", 0.4497, 0.082, 0.1255], ["O", 0.981, 0.196, 0.5039], ["Al", 0.3192, 0.3383, 0.6188], ["Al", 0.1146, 0.6861, 0.5255], ["O", 0.2364, 0.9857, 0.0263], ["Ti", 0.1452, 0.5991, 0.0567], ["O", 0.2207, 0.2676, 0.5279], ["Al", 0.9474, 0.7051, 0.7496], ["Ti", 0.4378, 0.5365, 0.4426], ["O", 0.4633, 0.0762, 0.8257], ["O", 0.6844, 0.9138, 0.774], ["Al", 0.7438, 0.7123, 0.1596], ["O", 0.7845, 0.5179, 0.5362], ["O", 0.5953, 0.2171, 0.2823], ["O", 0.0083, 0.329, 0.8225], ["O", 0.6476, 0.023, 0.9698], ["Ti", 0.6433, 0.7606, 0.7768], ["O", 0.8457, 0.4862, 0.8026], ["Ti", 0.4423, 0.7032, 0.9157], ["O", 0.5681, 0.2306, 0.5522], ["Al", 0.3326, 0.008, 0.2044], ["O", 0.9745, 0.6098, 0.9873], ["Al", 0.9691, 0.8646, 0.5294], ["Al", 0.9906, 0.9613, 0.7864], ["O", 0.3399, 0.85, 0.1868], ["O", 0.1717, 0.0515, 0.4956], ["O", 0.7629, 0.5857, 0.0626], ["O", 0.512, 0.2382, 0.978], ["Ti", 0.2031, 0.5515, 0.7746], ["Al", 0.7742, 0.3126, 0.9879], ["O", 0.6211, 0.718, 0.9242], ["O", 0.2862, 0.6981, 0.9732], ["O", 0.1142, 0.7693, 0.0724], ["O", 0.0935, 0.5945, 0.4081], ["O", 0.9809, 0.8232, 0.8584], ["Al", 0.3703, 0.7207, 0.651], ["Ti", 0.7602, 0.2675, 0.2654], ["O", 0.5119, 0.8277, 0.3905], ["O", 0.339, 0.8566, 0.576], ["O", 0.2376, 0.9964, 0.7726], ["O", 0.455, 0.6133, 0.2743], ["O", 0.566, 0.9728, 0.5763], ["Ti", 0.7395, 0.502, 0.386], ["O", 0.6069, 0.7822, 0.1641], ["O", 0.1566, 0.4967, 0.9327], ["Al", 0.5513, 0.2918, 0.4097], ["Al", 0.1184, 0.9651, 0.3789], ["Al", 0.2618, 0.8358, 0.0467], ["O", 0.4434, 0.3934, 0.8453], ["O", 0.9027, 0.3961, 0.014], ["O", 0.4343, 0.4389, 0.5942], ["O", 0.4539, 0.6546, 0.5408], ["O", 0.0039, 0.4306, 0.5832], ["O", 0.981, 0.7213, 0.5989], ["Al", 0.8648, 0.4435, 0.6467], ["Ti", 0.4951, 0.0154, 0.974], ["Al", 0.5172, 0.4048, 0.9815], ["Ti", 0.4997, 0.1175, 0.6642], ["O", 0.4714, 0.5636, 0.0136], ["O", 0.7502, 0.6353, 0.3024], ["O", 0.3917, 0.234, 0.7039], ["Ti", 0.93, 0.2072, 0.7864], ["O", 0.7348, 0.3093, 0.429], ["O", 0.4344, 0.8605, 0.974], ["O", 0.8221, 0.4249, 0.2499], ["O", 0.3988, 0.0197, 0.3532], ["O", 0.6676, 0.415, 0.9378], ["O", 0.2671, 0.2075, 0.9193], ["O", 0.6625, 0.1297, 0.7122], ["Al", 0.5375, 0.2261, 0.135], ["Al", 0.9689, 0.7664, 0.0115], ["Al", 0.723, 0.2275, 0.5725], ["Ti", 0.7249, 0.9759, 0.6167], ["O", 0.3724, 0.0676, 0.5608], ["O", 0.5736, 0.4518, 0.3945], ["O", 0.1999, 0.0509, 0.2778], ["O", 0.7738, 0.0932, 0.511], ["O", 0.9651, 0.9675, 0.4044], ["O", 0.7019, 0.2559, 0.1089], ["O", 0.2587, 0.5379, 0.1627], ["Al", 0.1978, 0.0771, 0.9049], ["Al", 0.4471, 0.9349, 0.4806], ["O", 0.8149, 0.8675, 0.5601], ["O", 0.8588, 0.0347, 0.7484], ["Al", 0.8918, 0.5063, 0.1241], ["Ti", 0.7268, 0.5628, 0.8891], ["Ti", 0.2228, 0.9648, 0.6234], ["Ti", 0.07, 0.3211, 0.4945], ["O", 0.8581, 0.7979, 0.1058], ["O", 0.6105, 0.5649, 0.7662], ["O", 0.4775, 0.3806, 0.1367], ["O", 0.4794, 0.7758, 0.7571]]}, "structure_after_r2scan": {"lattice_angstrom": [[11.395, -0.198, -0.066], [-0.198, 11.788, 0.261], [-0.066, 0.261, 10.948]], "sites_fractional": [["O", 0.049, 0.0824, 0.8573], ["Ti", 0.3002, 0.1408, 0.4115], ["O", 0.0525, 0.9305, 0.6463], ["Al", 0.3962, 0.2447, 0.8767], ["Al", 0.7345, 0.0642, 0.848], ["O", 0.8128, 0.3008, 0.6726], ["O", 0.2978, 0.4771, 0.4023], ["Al", 0.4671, 0.4996, 0.7388], ["Al", 0.9179, 0.1292, 0.4538], ["O", 0.2093, 0.4153, 0.6695], ["O", 0.038, 0.5884, 0.7616], ["O", 0.7937, 0.6959, 0.7776], ["O", 0.8956, 0.1985, 0.3122], ["O", 0.3554, 0.5999, 0.7727], ["Ti", 0.4845, 0.7723, 0.2568], ["O", 0.8186, 0.1937, 0.8911], ["O", 0.0988, 0.8376, 0.4297], ["Al", 0.4176, 0.5116, 0.1599], ["O", 0.0855, 0.361, 0.374], ["O", 0.3955, 0.2564, 0.3668], ["O", 0.0448, 0.5241, 0.1751], ["Ti", 0.1531, 0.492, 0.3107], ["O", 0.2095, 0.6711, 0.6247], ["Al", 0.9871, 0.4728, 0.8842], ["O", 0.4574, 0.0735, 0.1207], ["O", 0.994, 0.2012, 0.5774], ["Al", 0.3287, 0.3313, 0.6187], ["Al", 0.104, 0.7008, 0.5061], ["O", 0.2451, 0.974, 0.0358], ["Ti", 0.1529, 0.5916, 0.0508], ["O", 0.2352, 0.2545, 0.5278], ["Al", 0.9448, 0.7066, 0.7425], ["Ti", 0.4369, 0.5335, 0.4422], ["O", 0.4652, 0.0598, 0.8341], ["O", 0.6832, 0.9145, 0.7789], ["Al", 0.7404, 0.7101, 0.1509], ["O", 0.7701, 0.523, 0.5357], ["O", 0.6045, 0.21, 0.288], ["O", 0.0086, 0.3317, 0.8121], ["O", 0.6572, 0.0204, 0.9806], ["Ti", 0.6451, 0.7661, 0.7746], ["O", 0.8445, 0.491, 0.7978], ["Ti", 0.4459, 0.6965, 0.916], ["O", 0.5573, 0.2291, 0.5507], ["Al", 0.3272, 0.0029, 0.1941], ["O", 0.9791, 0.6056, 0.9832], ["Al", 0.9619, 0.8742, 0.5219], ["Al", 0.99, 0.9615, 0.7859], ["O", 0.3441, 0.8465, 0.1965], ["O", 0.1686, 0.053, 0.4901], ["O", 0.7647, 0.5869, 0.0541], ["O", 0.5184, 0.245, 0.9773], ["Ti", 0.192, 0.5446, 0.7488], ["Al", 0.7796, 0.309, 0.9784], ["O", 0.6221, 0.7227, 0.9278], ["O", 0.2941, 0.6865, 0.9856], ["O", 0.1225, 0.7574, 0.0688], ["O", 0.1061, 0.6034, 0.3957], ["O", 0.9807, 0.8191, 0.8535], ["Al", 0.3638, 0.7205, 0.6424], ["Ti", 0.7706, 0.2745, 0.2727], ["O", 0.5131, 0.835, 0.3948], ["O", 0.3322, 0.858, 0.5727], ["O", 0.2386, 0.9911, 0.7801], ["O", 0.4515, 0.6134, 0.2735], ["O", 0.5639, 0.9815, 0.5762], ["Ti", 0.7293, 0.4993, 0.3815], ["O", 0.609, 0.7845, 0.162], ["O", 0.1566, 0.4961, 0.9193], ["Al", 0.5456, 0.2921, 0.4003], ["Al", 0.1085, 0.9789, 0.3664], ["Al", 0.2722, 0.8247, 0.0492], ["O", 0.4277, 0.3984, 0.8545], ["O", 0.9045, 0.3973, 0.0109], ["O", 0.4408, 0.4357, 0.5995], ["O", 0.4451, 0.6514, 0.5366], ["O", 0.9927, 0.4417, 0.5805], ["O", 0.9729, 0.7294, 0.5853], ["Al", 0.8535, 0.4455, 0.6426], ["Ti", 0.5046, 0.9953, 0.9808], ["Al", 0.5228, 0.4041, 0.9853], ["Ti", 0.4948, 0.1138, 0.671], ["O", 0.4797, 0.5591, 0.0133], ["O", 0.7378, 0.6312, 0.296], ["O", 0.3954, 0.2308, 0.7168], ["Ti", 0.9386, 0.2092, 0.7676], ["O", 0.7285, 0.319, 0.4332], ["O", 0.4322, 0.8465, 0.9758], ["O", 0.8176, 0.4311, 0.246], ["O", 0.3911, 0.0204, 0.3506], ["O", 0.6718, 0.4124, 0.9342], ["O", 0.2658, 0.1974, 0.9334], ["O", 0.66, 0.1289, 0.7172], ["Al", 0.5493, 0.215, 0.1351], ["Al", 0.9759, 0.757, 0.0104], ["Al", 0.7111, 0.2304, 0.5796], ["Ti", 0.7239, 0.9833, 0.6166], ["O", 0.3695, 0.0665, 0.5647], ["O", 0.564, 0.4473, 0.3863], ["O", 0.1987, 0.0592, 0.2634], ["O", 0.7783, 0.11, 0.5194], ["O", 0.9615, 0.9958, 0.4109], ["O", 0.7142, 0.2484, 0.1096], ["O", 0.2606, 0.519, 0.1621], ["Al", 0.1993, 0.0694, 0.9116], ["Al", 0.445, 0.9391, 0.4788], ["O", 0.809, 0.8789, 0.5586], ["O", 0.8586, 0.0338, 0.7496], ["Al", 0.8944, 0.5068, 0.1173], ["Ti", 0.7256, 0.5622, 0.8844], ["Ti", 0.2244, 0.9674, 0.6243], ["Ti", 0.0869, 0.3336, 0.5379], ["O", 0.8662, 0.7866, 0.1059], ["O", 0.5987, 0.5714, 0.7725], ["O", 0.485, 0.3779, 0.1435], ["O", 0.4777, 0.7694, 0.7518]]}, "run_times": ["r²SCAN and HSE06 on the channel in our DFT code, 2 runs (3 to 12 atoms): 17 to 235 s each on 16 vCPUs (AMD EPYC, Intel Xeon).", "melt, quench and vibrations of the glass with PET-MAD, 6 runs (116 atoms): 2,642 to 3,675 s each on 4 vCPUs (AMD EPYC).", "r²SCAN relaxation of the glass in our DFT code, 6 runs (116 atoms): 158 to 396 s each on 16 vCPUs (AMD EPYC, Intel Xeon).", "levels of the glass in our DFT code, once with HSE06 and twice with dielectric-dependent PBE0, 6 runs (116 atoms): 231 to 496 s each on 16 vCPUs (AMD EPYC, Intel Xeon).", "melt and quench of the film with PET-MAD, 16 runs (166 atoms): 1,756 to 3,753 s each on 4 vCPUs (AMD EPYC, Intel Xeon).", "relaxation of the sheet on the film with PET-MAD and D3, 16 runs (202 atoms): 472 to 1,254 s each on 4 vCPUs (AMD EPYC).", "r²SCAN+rVV10 relaxation of the stack in our DFT code, 16 runs (202 atoms): 132 to 558 s each on 16 vCPUs (AMD EPYC, Intel Xeon)."]}